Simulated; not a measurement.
{"formula": "MnS2", "space_group": "Pnnm", "property": "band gap", "method": {"name": "HSE06, without phonons or spin–orbit coupling", "program": "dft", "known_error": "In our tests HSE06 left no gap in two magnets that are measured to have one of about 1 eV or more."}, "notes": ["The calculation keeps the crystal's symmetry, so it could miss a gap that needs orbitals or charges to order, or atoms to pair.", "The remaining notes are on the crystal's structure and ground state.", "Without a U, r²SCAN can turn an insulating sulfide or selenide with moments into a metal, as r²SCAN did GaV₄S₈ in our tests, though most such metals had no gap in HSE06 either.", "r²SCAN can give a metal moments that are too large, or that the real one lacks, and can choose the wrong order.", "r²SCAN's large moments on Mn made several metals' volumes over 5% too large in our tests."], "structure": {"cell": {"a": 5.058, "b": 5.936, "c": 3.481}, "sites": [["Mn", "2a", 0, 0, 0], ["S", "4g", 0.223, 0.3685, 0]], "relaxed_in": "r²SCAN", "starting_structure": "a calculated one from the Materials Project"}, "values": {"band_gap_eV": 0.0}, "measured": ["Measured on MnS2 (Pa-3): band gap 2.0 eV (approximate value quoted from Zhou et al.)."], "ground_state": {"method": "r²SCAN", "program": "dft", "energy_above_hull_meV_per_atom": 160, "band_gap_eV": 0.0, "magnetic_order": "ferromagnetic"}, "notes_on_the_results": {"notes": ["It isn't counted as a half-metal in HSE06: the minority spin has a gap of 1.12 eV, but the Fermi level lies at or beyond its lower edge.", "The remaining notes are on the crystal's structure and ground state.", "The crystal lies 160 meV per atom above another structure of this formula, one built by analogy with a form of VS₂, in space group P-3m1."]}, "run_times": {"this_property": ["HSE06 single point with band energies, 2 runs (6 atoms, 192 k-points, bands at 8 k-points, spin-polarised): 1.9 to 2.2 min each on 16 vCPUs (AMD EPYC).", "PBEsol+U single point, 2 runs (6 atoms, 45 k-points, spin-polarised): 2 to 5 s each on 4 vCPUs.", "PBEsol+U search for the lowest filling of the orbitals (6 atoms, 45 k-points, spin-polarised, light settings): 3 s on 4 vCPUs (Intel Xeon).", "Together these used 67 vCPU-minutes."]}}